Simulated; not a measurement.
{"formula": "AgCuIn2Se4", "space_group": "I-4", "property": "electronic permittivity and Born charges", "method": {"name": "HSE06 perturbation theory, with the ions held, on the structure from r²SCAN+rVV10", "program": "dft", "known_error": "In our tests of HSE06 on 19 crystals without moments, the electronic permittivity was typically 2% from the measured one, and at worst 35% too low."}, "notes": ["The structure's stability wasn't tested in HSE06.", "The remaining notes are on the crystal's structure and ground state.", "r²SCAN+rVV10 puts Cu's and Ag's filled d levels too high, so such a compound's gap is typically 0.6 to 1.1 eV too narrow, and can close."], "caution": "Some of these results are doubtful; see the notes after them.", "structure": {"cell": {"a": 5.914, "c": 11.824}, "sites": [["Ag", "2a", 0, 0, 0], ["Cu", "2c", 0, 0.5, 0.25], ["In", "2b", 0, 0, 0.5], ["In", "2d", 0, 0.5, 0.75], ["Se", "8g", 0.234, 0.2628, 0.3678]], "relaxed_in": "r²SCAN+rVV10", "starting_structure": "a calculated one from the Materials Project"}, "values": {"electronic_permittivity": null, "refractive_index": null, "principal_refractive_indices": null, "birefringence": null, "reflectance_below_the_gap": null, "electronic_polarisability_Å3_per_formula_unit": null, "electronic_permittivity_tensor": null, "born_charges_e": null}, "ground_state": {"method": "r²SCAN+rVV10", "program": "dft", "energy_above_hull_meV_per_atom": 4, "magnetic_order": "none"}, "notes_on_the_results": {"notes": ["The numbers that follow are only as calculated, and are too unsure to count as results. The response to a field didn't converge with the k-points of our usual mesh, and no finer one was run.", "Electronic permittivity ε∞, with the ions held: 7.39 in the plane of a and b and 7.34 along c, with a mean of 7.37. Well below the gap and above the vibrations, the mean gives a refractive index of 2.715, and the birefringence is 0.009, with the lower index for a field along c.", "Born charges in e, as means over directions: Ag +1.21, Cu +1.08, In1 +2.84 (principal values +2.64, +2.64 and +3.25), In2 +2.85, Se −2.00 (principal values −2.70, −1.76 and −1.53).", "Where the gap without exact exchange is narrow or closed, as it is here, HSE06's electronic permittivity can be far off."]}, "run_times": {"this_property": ["HSE06 single point (8 atoms, 36 k-points): 45 s on 16 vCPUs (AMD EPYC).", "HSE06 DFPT permittivity and Born charges with their ground state (8 atoms, 36 k-points): 16 min on 16 vCPUs (Intel Xeon).", "Together these used 4.3 vCPU-hours."]}}